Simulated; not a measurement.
{"material": "amorphous SiO₂/largely crystalline HfO₂ with an oxide layer of 75% Pr and 25% Sc", "family": "dipole layers between amorphous silica and largely crystalline hafnia", "design": {"dopant": "Pr", "codopant": "Sc", "share": 25}, "added_cations_1e14_per_cm2": {"Pr": 5.44, "Sc": 1.81}, "method": "Learned potentials made this structure. NEP89 quenched the two films, and PET-MAD relaxed them, and then, with every mass set to 25 u, melted the middle of the stack at 5000 K, held it at 3200 K for 4.5 ps, cooled it to 1400 K in 9 ps and then to 100 K, and relaxed it. r²SCAN in our DFT code at 500 eV (PAW, Γ point, dipole correction) then relaxed it for up to 12 steps, towards 0.12 eV/Å. Atoms tagged 0 stayed where the potentials put them, and those tagged 2 moved as one body. The undoped stacks' and crystalline oxides' values were calculated beforehand in our DFT code, with the same PAW files. A threshold shift is the vacuum step of a blank, which is the same stack with a layer of HfO₂, less this stack's. The learned potential is poor for open 4f shells, so it melted La in place of Pr, and only the DFT relaxation tells the two apart. There Pr is trivalent, with its 4f electrons held in the core, so their levels are left out of the gap.", "check_against_measurements": "This method missed its check: for six elements, differences between mean shifts were 0.32 V off, where 0.25 was allowed and predicting no change gives 0.44. That supports a large change's direction, and not its size. The other quantities are unchecked. No measured shift was compared for Pr. Measured with Sc alone, in other stacks: −0.05 V for a whole film of its oxide, with fixed charge taken out (Adachi et al., ECS Transactions 11(4), 157, 2007).", "limits": "There is no silicon channel, gate metal or fixed charge, and the layer was put at the interface by hand. The potentials have no explicit long-range electrostatics. PET-MAD's energies favour large dipoles more than r²SCAN's do, so it probably exaggerates differences between layers. The slab's free faces can set its gap. The melt's height is fixed by an assumed volume for each oxide, which the added thickness mostly repeats.", "note": "This is one small glass. Its step scatters from glass to glass by 0.6 to 1.2 V, depending on the layer, so only the mean of many is a prediction. A state's shares are as our DFT code divides it among the atoms, and another division would give other shares.", "caution": "Some of these results are doubtful; see the notes after them.", "zero_of_the_shifts": "The blank only adds HfO₂ to HfO₂, which should shift nothing, yet its vacuum step lies 0.26 ± 0.05 V from that of the stack with no layer, for an unknown cause. So the zero of these shifts is unsure by about that much, and those from the blank were mostly more negative than the measured ones.", "threshold_shift_of_all_cells_V": {"mean": -0.651, "standard_error": 0.072, "cells": 128, "mean_from_the_stack_with_no_layer": -0.387}, "r2SCAN": {"vacuum_step_hafnia_less_silica_eV": -0.381, "slab_gap_eV": 3.541, "highest_filled_state_shares": {"Si": 0.0, "O": 0.95, "Hf": 0.05, "Pr": 0.0, "Sc": 0.0}, "lowest_empty_state_shares": {"Si": 0.03, "O": 0.4, "Hf": 0.0, "Pr": 0.56, "Sc": 0.01}, "threshold_shift_V": -1.037, "largest_force_left_eV_per_angstrom": 0.103, "dopants": {"Pr": {"effective_coordination_number": 5.31, "oxygen_bond_angstrom": 2.408, "share_of_its_oxygens_on_Si": 0.52, "share_of_its_oxygens_on_Hf": 0.66}, "Sc": {"effective_coordination_number": 4.72, "oxygen_bond_angstrom": 2.056, "share_of_its_oxygens_on_Si": 0.78, "share_of_its_oxygens_on_Hf": 0.33}}, "Si_O_Si_bridges": 39, "oxygens_on_one_Si": 18, "O_O_bonds": 0}, "structure_from_the_learned_potentials": {"cell_angstrom": [10.5, 10.5, 29.0], "elements": "Si O O Si Si Si Si O O Si Si O Si O O O O O O Si O O Si O O O O Si O Si O Si O O O O O O Si O O O Si O Si O Si Si O Si O Si Si O O Si O O O O O O O Si O Si O O O O O O O O O Hf Hf Hf O O O Hf O Hf O Hf O Hf Hf Hf O O O Hf O O Hf Hf O O Hf Hf O O O Hf O O Hf O O Hf O O O O O Hf Hf O O Hf O O Hf O O Hf Hf O O O O O O O O O O O Hf O O O O O O O O Pr Pr Sc O O O O Pr O Pr Pr O O Pr Sc", "tags": "00011000001101010111011001100101111101110100111110001101111001001010101012121222221222212211211211212121112211121121212211221222211121121121112211111111111111111111", "positions_angstrom": [[0.76, 0.581, 5.746], [4.452, 4.374, 7.912], [8.65, 3.185, 6.636], [3.337, 2.841, 14.087], [9.596, 4.056, 10.427], [4.683, 7.5, 6.446], [5.706, 1.906, 5.839], [0.191, 9.733, 6.453], [2.17, 0.05, 5.094], [8.631, 1.666, 6.046], [8.268, 6.746, 10.567], [3.38, 9.394, 9.911], [9.533, 9.768, 7.596], [0.534, 4.368, 11.124], [4.379, 6.017, 5.833], [8.458, 5.139, 10.999], [1.183, 1.844, 6.672], [2.916, 9.501, 13.015], [9.171, 2.561, 10.871], [7.628, 1.801, 14.566], [5.341, 3.475, 5.574], [5.684, 10.359, 9.371], [5.547, 6.592, 15.63], [3.704, 10.429, 7.349], [3.813, 7.754, 7.802], [4.657, 0.426, 11.775], [9.74, 7.351, 10.2], [9.352, 4.511, 7.239], [2.787, 3.875, 5.936], [1.41, 4.501, 12.497], [4.206, 8.718, 5.456], [3.821, 5.595, 11.198], [10.075, 9.817, 9.153], [5.997, 8.024, 16.338], [6.513, 1.268, 15.601], [2.592, 5.606, 12.272], [7.197, 1.58, 5.296], [5.47, 9.534, 13.898], [3.593, 3.429, 8.995], [7.764, 7.473, 11.895], [8.646, 0.603, 7.289], [5.217, 5.88, 11.95], [1.56, 3.396, 6.883], [2.054, 3.38, 8.428], [3.069, 7.957, 9.199], [3.803, 4.157, 10.428], [0.274, 8.545, 9.934], [4.249, 10.458, 13.295], [1.459, 7.97, 9.019], [7.62, 7.162, 7.595], [9.89, 1.242, 5.053], [4.726, 0.668, 8.379], [4.797, 9.792, 10.628], [3.712, 1.223, 14.137], [8.622, 8.436, 7.592], [1.308, 9.473, 12.856], [7.362, 6.848, 9.192], [3.949, 1.851, 9.229], [4.695, 3.601, 13.686], [9.582, 4.357, 8.835], [0.354, 4.46, 6.604], [0.754, 9.21, 11.339], [4.675, 0.869, 5.119], [4.265, 4.461, 6.288], [8.645, 0.499, 14.497], [3.661, 10.243, 5.724], [3.476, 6.731, 10.125], [8.454, 5.859, 7.01], [0.556, 5.022, 13.755], [5.608, 1.663, 7.456], [6.122, 5.345, 16.485], [6.298, 7.531, 6.708], [9.883, 6.813, 18.331], [6.518, 1.528, 23.944], [4.786, 8.53, 20.277], [5.08, 1.527, 22.419], [10.327, 9.798, 15.32], [10.336, 5.022, 22.414], [6.193, 10.276, 22.132], [8.963, 5.021, 23.883], [3.667, 6.782, 21.939], [10.33, 1.527, 22.416], [7.338, 6.781, 18.263], [5.078, 8.528, 22.424], [3.665, 10.28, 21.936], [7.666, 10.276, 23.517], [8.925, 3.267, 21.931], [3.385, 6.727, 19.791], [7.668, 6.775, 23.517], [7.669, 3.272, 23.515], [0.388, 1.013, 16.31], [8.673, 8.622, 15.483], [3.707, 8.532, 23.896], [0.678, 5.173, 18.496], [7.534, 5.027, 20.128], [8.919, 6.777, 21.932], [3.443, 10.262, 19.767], [8.6, 10.261, 19.824], [1.266, 8.527, 23.944], [10.055, 5.039, 20.212], [2.416, 6.777, 23.521], [8.71, 3.29, 19.722], [6.202, 3.275, 22.123], [7.612, 1.513, 19.729], [2.584, 3.325, 15.424], [3.609, 3.256, 19.868], [0.952, 3.275, 22.124], [6.524, 5.023, 23.944], [0.648, 1.249, 18.401], [4.727, 3.519, 18.251], [4.758, 6.764, 18.36], [2.418, 3.275, 23.518], [1.981, 6.768, 18.139], [0.45, 0.277, 13.354], [0.945, 6.777, 22.131], [4.686, 10.09, 18.236], [0.943, 10.278, 22.13], [8.587, 6.816, 19.905], [2.414, 10.278, 23.52], [8.959, 8.527, 23.887], [7.447, 8.592, 20.002], [5.963, 8.485, 18.521], [3.709, 1.527, 23.893], [3.674, 3.273, 21.935], [6.089, 5.056, 18.584], [6.194, 6.778, 22.133], [1.272, 5.024, 23.944], [10.33, 8.528, 22.416], [5.085, 5.024, 22.42], [2.29, 8.447, 20.055], [7.526, 3.593, 18.099], [10.035, 8.487, 20.299], [8.915, 10.278, 21.93], [4.813, 5.068, 20.323], [4.733, 1.492, 20.276], [6.519, 8.526, 23.947], [1.948, 10.174, 18.343], [9.887, 10.114, 18.318], [1.266, 1.53, 23.945], [7.237, 9.955, 17.695], [0.826, 8.49, 18.592], [2.3, 4.839, 19.69], [3.712, 5.026, 23.889], [8.959, 1.522, 23.889], [4.074, 6.678, 15.049], [7.224, 1.895, 12.967], [5.472, 8.493, 11.148], [2.311, 1.818, 19.426], [0.247, 5.25, 16.45], [6.052, 1.612, 17.941], [8.928, 0.697, 11.962], [5.994, 7.674, 12.773], [10.39, 3.226, 18.218], [2.122, 3.072, 12.918], [0.752, 8.396, 13.928], [10.094, 1.462, 20.211], [0.276, 3.178, 15.35], [0.769, 8.492, 16.487], [6.644, 4.312, 13.071], [1.848, 6.667, 15.293], [6.654, 6.479, 14.36], [8.286, 3.256, 14.852], [8.525, 6.429, 16.284], [6.976, 9.691, 15.676]]}, "structure_after_r2SCAN": {"cell_angstrom": [10.5, 10.5, 29.0], "elements": "Si O O Si Si Si Si O O Si Si O Si O O O O O O Si O O Si O O O O Si O Si O Si O O O O O O Si O O O Si O Si O Si Si O Si O Si Si O O Si O O O O O O O Si O Si O O O O O O O O O Hf Hf Hf O O O Hf O Hf O Hf O Hf Hf Hf O O O Hf O O Hf Hf O O Hf Hf O O O Hf O O Hf O O Hf O O O O O Hf Hf O O Hf O O Hf O O Hf Hf O O O O O O O O O O O Hf O O O O O O O O Pr Pr Sc O O O O Pr O Pr Pr O O Pr Sc", "tags": "00011000001101010111011001100101111101110100111110001101111001001010101012121222221222212211211211212121112211121121212211221222211121121121112211111111111111111111", "positions_angstrom": [[0.76, 0.581, 5.746], [4.452, 4.374, 7.912], [8.65, 3.185, 6.636], [3.142, 2.582, 14.035], [9.49, 4.001, 10.418], [4.683, 7.5, 6.446], [5.706, 1.906, 5.839], [0.191, 9.733, 6.453], [2.17, 0.05, 5.094], [8.631, 1.666, 6.046], [8.221, 6.706, 10.525], [3.27, 9.302, 9.881], [9.533, 9.768, 7.596], [0.448, 4.246, 11.079], [4.379, 6.017, 5.833], [8.363, 5.108, 10.978], [1.183, 1.844, 6.672], [2.796, 9.258, 12.977], [8.993, 2.533, 10.864], [7.403, 1.504, 14.455], [5.341, 3.475, 5.574], [5.601, 10.287, 9.378], [5.292, 6.209, 15.474], [3.704, 10.429, 7.349], [3.813, 7.754, 7.802], [4.517, 0.254, 11.769], [9.691, 7.236, 10.064], [9.352, 4.511, 7.239], [2.787, 3.875, 5.936], [1.32, 4.281, 12.451], [4.206, 8.718, 5.456], [3.695, 5.514, 11.187], [10.052, 9.78, 9.157], [5.758, 7.63, 16.208], [6.358, 0.952, 15.555], [2.48, 5.427, 12.266], [7.197, 1.58, 5.296], [5.319, 9.284, 13.846], [3.589, 3.41, 8.981], [7.751, 7.523, 11.816], [8.646, 0.603, 7.289], [5.118, 5.778, 11.889], [1.56, 3.396, 6.883], [2.054, 3.38, 8.428], [2.979, 7.876, 9.159], [3.782, 4.08, 10.426], [0.228, 8.432, 9.846], [4.1, 10.229, 13.264], [1.383, 7.908, 8.858], [7.62, 7.162, 7.595], [9.89, 1.242, 5.053], [4.726, 0.668, 8.379], [4.69, 9.659, 10.6], [3.546, 0.973, 14.12], [8.622, 8.436, 7.592], [1.196, 9.217, 12.811], [7.296, 6.827, 9.164], [3.95, 1.839, 9.216], [4.505, 3.367, 13.701], [9.582, 4.357, 8.835], [0.354, 4.46, 6.604], [0.72, 8.973, 11.276], [4.675, 0.869, 5.119], [4.265, 4.461, 6.288], [8.491, 0.265, 14.35], [3.661, 10.243, 5.724], [3.28, 6.627, 10.104], [8.454, 5.859, 7.01], [0.424, 4.712, 13.713], [5.608, 1.663, 7.456], [5.888, 4.965, 16.322], [6.298, 7.531, 6.708], [9.531, 6.382, 18.23], [6.115, 1.06, 23.807], [4.406, 8.065, 20.129], [4.677, 1.059, 22.282], [10.08, 9.443, 15.199], [9.933, 4.554, 22.277], [5.79, 9.808, 21.995], [8.56, 4.553, 23.746], [3.264, 6.314, 21.802], [9.927, 1.058, 22.278], [6.987, 6.347, 18.151], [4.675, 8.06, 22.287], [3.262, 9.812, 21.799], [7.263, 9.807, 23.379], [8.522, 2.799, 21.794], [3.033, 6.264, 19.634], [7.265, 6.307, 23.38], [7.266, 2.804, 23.377], [0.133, 0.626, 16.203], [8.378, 8.316, 15.312], [3.304, 8.064, 23.759], [0.304, 4.733, 18.371], [7.153, 4.56, 19.982], [8.516, 6.309, 21.795], [3.086, 9.805, 19.623], [8.221, 9.793, 19.668], [0.863, 8.059, 23.806], [9.679, 4.573, 20.074], [2.013, 6.309, 23.384], [8.338, 2.828, 19.586], [5.798, 2.807, 21.986], [7.236, 1.062, 19.636], [2.299, 3.023, 15.332], [3.25, 2.808, 19.726], [0.549, 2.806, 21.986], [6.121, 4.555, 23.807], [0.302, 0.808, 18.284], [4.374, 3.066, 18.101], [4.414, 6.312, 18.206], [2.014, 2.806, 23.381], [1.631, 6.316, 17.974], [0.298, 0.007, 13.274], [0.542, 6.308, 21.993], [4.331, 9.631, 18.088], [0.54, 9.81, 21.993], [8.211, 6.361, 19.785], [2.01, 9.81, 23.383], [8.556, 8.059, 23.75], [7.065, 8.13, 19.907], [5.612, 8.033, 18.407], [3.306, 1.059, 23.756], [3.271, 2.805, 21.798], [5.744, 4.591, 18.415], [5.79, 6.31, 21.996], [0.869, 4.556, 23.807], [9.927, 8.059, 22.279], [4.682, 4.556, 22.283], [1.922, 7.972, 19.919], [7.173, 3.109, 17.964], [9.648, 8.046, 20.164], [8.512, 9.809, 21.793], [4.443, 4.612, 20.171], [4.368, 1.031, 20.121], [6.116, 8.058, 23.81], [1.592, 9.724, 18.227], [9.544, 9.671, 18.175], [0.863, 1.062, 23.808], [6.927, 9.531, 17.66], [0.46, 8.048, 18.478], [1.936, 4.378, 19.522], [3.309, 4.558, 23.752], [8.556, 1.054, 23.752], [3.801, 6.308, 14.97], [6.976, 1.589, 12.86], [5.344, 8.33, 11.078], [1.951, 1.371, 19.307], [-0.146, 4.881, 16.328], [5.701, 1.157, 17.894], [8.841, 0.558, 11.906], [5.954, 7.514, 12.692], [10.066, 2.791, 18.035], [2.033, 2.834, 12.776], [0.626, 8.114, 13.848], [9.71, 1.021, 20.064], [-0.008, 2.826, 15.305], [0.385, 8.061, 16.378], [6.42, 4.009, 12.922], [1.558, 6.292, 15.263], [6.441, 6.133, 14.22], [8.063, 2.983, 14.673], [8.217, 6.117, 16.181], [6.707, 9.353, 15.621]]}, "notes_on_the_results": {"known_limit": "Where our DFT code holds a lanthanide's 4f shell in the core, it uses pslibrary's PAW files with an added f projector. That projector was set by agreement with VASP, so a repeat in VASP isn't wholly independent. "}, "run_times": ["melt and quench of 2 cells with the learned potential PET-MAD, 64 runs (164 atoms): 2,229 to 6,141 s each on 4 vCPUs (AMD EPYC, Intel Xeon).", "r²SCAN relaxation in our DFT code, 128 runs (164 atoms): 141 to 1,591 s each on 16 vCPUs (AMD EPYC, Intel Xeon).", "HSE06 single point in our DFT code, 4 runs (164 atoms): 401 to 1,098 s each on 16 vCPUs (AMD EPYC, Intel Xeon)."]}